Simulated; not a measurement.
{"formula": "Cu3CdTi4O12", "space_group": "Im-3", "property": "relaxed structure and ground state", "method": {"name": "PBEsol", "program": "dft", "in_general": "The crystal is relaxed with density functional theory in a plane-wave PAW code, using PBEsol, a GGA functional, with spin. DFT starts from a learned potential's guess (PET-MAD or PET-OMat) where that lies near the starting structure, and from the starting structure too where the guess goes far. A few collinear magnetic orders are tried wherever a moment survives, and the relaxation keeps the starting symmetry unless such an order lowers it. All this is at 0 K, for perfectly ordered crystals, without zero-point energy, spin–orbit coupling, a Hubbard U or long-range dispersion forces."}, "structure": {"cell": {"a": 7.363}, "sites": [["Cu", "6b", 0, 0.5, 0.5], ["Cd", "2a", 0, 0, 0], ["Ti", "8c", 0.25, 0.25, 0.25], ["O", "24g", 0, 0.1771, 0.3052]], "relaxed_in": "PBEsol", "starting_structure": "a measured one from the Crystallography Open Database", "before_relaxation": {"space_group": "Im-3", "cell": {"a": 7.39}, "sites": [["Cu", "6b", 0, 0.5, 0.5], ["Cd", "2a", 0, 0, 0], ["Ti", "8c", 0.25, 0.25, 0.25], ["O", "24g", 0, 0.173, 0.306]]}}, "values": {"volume_Å3_per_atom": 9.98, "density_g_per_cm3": 5.71, "formation_energy_eV_per_atom": -2.122, "band_gap_eV": 0.38, "least_direct_gap_eV": 0.48, "magnetic_order": "antiferromagnetic", "net_spin_moment_μB_per_formula_unit": 0.0, "largest_atomic_spin_moment_μB": 0.53}, "measured": ["Measured at an unlisted temperature: a = 7.390 Å (Izvestiya Akademii Nauk SSSR, Neorganicheskie Materialy 27, 1991, 1991; COD 1536897). The relaxed volume is 1.1% smaller. In the measured cell, the relaxed fractional coordinates put every atom within 0.04 Å of its measured place."], "notes_on_the_results": {"notes": ["Relaxed Cu₃CdTi₄O₁₂: space group Im-3, 20 atoms in the primitive cell, 9.98 Å³ per atom, 5.71 g/cm³", "Neighbours: Cu has 8 O (4 at 1.94 and 4 at 2.78 Å) [CuO₄ square, angles 85 to 95°; 4 more O at 3.27 Å]. Cd has 12 O at 2.60 Å [CdO₁₂ icosahedron]. Ti has 6 O at 1.96 Å [TiO₆ octahedron]. O has 2 Cu at 1.94 and 2.78 Å, 2 Ti at 1.96 Å and 1 Cd at 2.60 Å. The shortest Cu–Ti distance is 3.19 Å, Cd–Ti 3.19 Å, Cu–Cu 3.68 Å, Cu–Cd 3.68 Å and Ti–Ti 3.68 Å.", "Formation energy: −2.122 eV per atom, from fcc Cu (space group Fm-3m), hcp Cd (space group P6_3/mmc), ω-Ti (space group P6/mmm; PBEsol puts this form 14 meV per atom lower than hcp Ti) and O₂ molecules.", "Magnetism: antiferromagnetic, with no net moment. Spins are opposed in all of the Cu–Cu pairs at 3.68 Å and in none at 5.21 Å. The spins form alternating (111) layers, 2.1 Å apart. The moments within atomic spheres, whose radii are about 0.4 of each atom's shortest bond and so grow with it, are Cu ±0.53, O ±0.07 μB.", "This is the lowest state found from seven collinear starts. On the structure relaxed from parallel spins, rougher runs with fewer k-points give the states these energies in meV per Cu, by the share of Cu–Cu pairs that are opposed: this order (all at 3.68 Å), −18.7; 1/3 at 3.68 Å, −16.3; parallel, 0; 2/3 at 3.68 Å, +5.3. With the full k-points, and relaxed only where that promised a gain, this state lies 18.8 meV per Cu below parallel spins. This order promised next to none, so its structure is the one to which the parallel start relaxed. The list leaves out the state without moments, which lies at +81. In the list, the states at 0 and +5.3 are metals.", "Band gap (PBEsol): 0.38 eV, indirect. The least direct gap is 0.48 eV. That is in the zone of the magnetic cell, which is twice as large as the crystal's primitive cell and folds its bands."]}, "run_times": {"this_calculation": ["PBEsol single point, 6 runs: from 9 s (20 atoms, 5×5×5 k-mesh, light settings) to 34 s (40 atoms, 54 k-points, spin-polarised, light settings) on 4 vCPUs (Intel Xeon), summing to 93 s.", "PBEsol single point, 5 runs (spin-polarised): from 6 s (20 atoms, 5×5×5 k-mesh, light settings) to 27 s (40 atoms, 256 k-points) on 16 vCPUs, summing to 77 s.", "PBEsol relaxation (20 atoms, 6×6×6 k-mesh, spin-polarised, 5 steps): 15 s on 16 vCPUs (Intel Xeon).", "PBEsol single point with band energies, 3 runs (40 atoms, 256 k-points, spin-polarised): from 24 s (bands at 32 k-points) to 40 s (bands at 7 k-points) on 16 vCPUs (AMD EPYC), summing to 89 s.", "Together these used 54 vCPU-minutes."]}}